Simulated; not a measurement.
{"formula": "K2LiAlH6", "space_group": "R-3m", "property": "point defect", "of": {"defect": "H vacancy", "site": ["H", "18h", 0.1445, 0.8555, 0.4608]}, "method": {"name": "r²SCAN supercell at one k-point, searched from several starting structures in PBEsol, corrected for its size, and set against HSE06's band edges", "program": "VASP 6.6.1, with our DFT code for the band edges and the permittivity, and pydefect 0.10.1 for the correction", "known_error": "Seven anion vacancies' levels were 0.6 eV from measured ones on average; formation energies were 0.5 eV off for Schottky and Frenkel pairs, nearly all in halides, and a like calculation of neutral oxygen vacancies was 0.8 eV off."}, "notes": ["The remaining notes are on the crystal's structure and ground state.", "The gap in r²SCAN is typically 20 to 30% too narrow, by our tests."], "caution": "Some of these results are doubtful; see the notes after them.", "structure": {"cell": {"a": 5.564, "c": 27.142}, "sites": [["K", "6c", 0, 0, 0.127], ["K", "6c", 0, 0, 0.2863], ["Li", "6c", 0, 0, 0.4075], ["Al", "3a", 0, 0, 0], ["Al", "3b", 0, 0, 0.5], ["H", "18h", 0.1445, 0.8555, 0.4608], ["H", "18h", 0.1512, 0.8488, 0.0372]], "relaxed_in": "r²SCAN", "starting_structure": "a calculated one from the Materials Project"}, "values": {"host_band_gap_eV": 3.69, "stable_charges": [1, 0], "transition_levels": [{"charges": "+1/0", "above_valence_band_eV": 2.48, "below_conduction_band_eV": 1.21}], "formation_energy_with_fermi_level_at_valence_band_top_eV": {"+1": -1.54, "0": 0.94, "-1": 4.67}, "formation_energy_with_fermi_level_in_mid_gap_eV": 0.31, "growth_for_these_energies": {"chemical_potentials_from_elements_at_0_K_eV": {"H": -0.53}, "in_equilibrium_with": ["solid LiH from the Materials Project", "solid K₂Al₃ (structure by analogy)", "solid KH from the Materials Project"]}, "unpaired_electrons": {"+1": 0, "0": 1}, "capture_of_a_carrier": {"charge_before": 0, "captures": "hole", "zero_phonon_line_eV": 2.48, "relaxation_energy_eV": 1.02, "mean_phonon_energy_meV": 106, "huang_rhys_factor": 9.6, "classical_barrier_to_nonradiative_capture_eV": 0.52, "emission_peak_if_radiative_eV": 1.46, "emission_width_at_300_K_eV": 0.79}}, "ground_state": {"method": "r²SCAN", "program": "our DFT code", "energy_above_hull_meV_per_atom": 0, "magnetic_order": "none"}, "notes_on_the_results": {"notes": ["Charges from +1 to −1 were calculated, in a supercell of 60 atoms whose images lie 9.6 Å apart. There, at one mean-value k-point, away from Γ, VASP relaxed seven defect structures with PBEsol, and then, with r²SCAN, the best at each charge that the defect held. A relaxation stops, often at its first step in the second functional, once it is predicted to gain under 4 meV more in the first or 8 meV in the second, and that gain is counted. One that runs out of steps may have up to 50 meV left. The size correction (after Kumagai and Oba) uses a static permittivity of 7.5 to 8.3 by axis. Of two sites it is on the one that is lowest at a charge of +1, by 0.07 eV in PBEsol. Its other charges were started only there, and on another site its levels may differ.", "Aligned by the mean electrostatic potential, HSE06's valence-band top lies 0.38 eV below r²SCAN's, and its conduction-band bottom 0.06 eV above r²SCAN's, whose gap is 3.25 eV with the supercell's settings. Unless it is said below, a deep level stays put while those edges move, so its depth changes by that edge's shift.", "No negative state was found to be stable in the gap (though the crossing (0/−1) lies only 0.04 eV inside the conduction band).", "At a charge of +1, its nearest Al (at first 1.75 Å away) moves about 0.15 Å outwards, and its nearest Li (at first 2.01 Å away) moves about 0.2 Å outwards. At a charge of 0, with one unpaired electron and 39% of the atoms' spin on one Al and two K, its nearest Al (at first 1.75 Å away) moves by under 0.05 Å on average, and its nearest Li (at first 2.01 Å away) moves about 0.05 Å outwards.", "By these energies the crystal can't form from H₂ at 1000 K and 1 bar (−0.71 eV for H), so the growth that needs the least of that gas is taken, whether or not it is the best.", "At a charge of 0 the defect can capture a hole from the valence-band top, which frees 2.48 eV. The atoms then move, by 1.8 amu^½ Å in mass-weighted distance, and give 1.02 eV to phonons, so the emission peaks at 1.46 eV. Of that relaxation, 0.39 eV is the correction for the cell's size, mostly for the ions' polarisation beyond it. The motion and its forces are only those within the cell. By the forces that set off that motion, the phonons' mean energy is 106 meV, and so the Huang–Rhys factor is 9.6. That makes the band 0.78 eV wide at half its height in the cold, and 0.79 eV at 300 K. The two states' parabolas cross 0.52 eV up, which is the classical barrier to capture without light. Any error in HSE06's gap passes into these energies. Stiff modes rule the phonons' mean energy, so the Huang–Rhys factor is a lower bound. In our tests in GaN, this method's emission peaks were 0.15 to 0.9 eV too low.", "With the Fermi level less than 1.54 eV above the valence-band top its energy is below zero, so it would form until it had pushed the Fermi level back.", "HSE06 often makes so wide a gap too narrow, by a few tenths of an eV or, in the widest, by over 2 eV, so levels may lie further from one edge or both than is given, and one just inside the true gap may be missed. The edges' error also passes into the formation energies of charged states, and of those with a shallow or localised carrier."]}, "run_times": {"this_property": ["Our DFT code, r²SCAN single point (20 atoms, 32 k-points): 5 s on 4 vCPUs (AMD EPYC).", "Our DFT code, HSE06 single point with band energies (20 atoms, 25 k-points, bands at 1 k-point): 47 s on 16 vCPUs (AMD EPYC).", "Our DFT code, r²SCAN single point with band energies (20 atoms, 108 k-points, bands at 4 k-points): 7 s on 4 vCPUs (AMD EPYC).", "Our DFT code, r²SCAN DFPT Γ-point phonons, permittivity and Born charges with their ground state (20 atoms, 32 k-points, further k-points of its own for the field's response): 18 s on 16 vCPUs (AMD EPYC).", "pydefect, finite-size charge corrections, 8 runs: 2 s each on 4 vCPUs (AMD EPYC), summing to 16 s.", "Its runs, timed or not, include those on the perfect crystal, and any on an element, but not those behind its hull of competing phases."]}}